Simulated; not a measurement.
{"formula": "HfCrIn5", "space_group": "P4/mmm", "property": "electric field gradients and quadrupole couplings", "method": {"name": "r²SCAN", "program": "dft", "known_error": "In our tests on 74 crystals, none a known magnet or with a U, 83 quadrupole couplings lay typically 10% from the measured ones, but small ones can be far off, and in four salts with nearly degenerate d orbitals Fe's Mössbauer splittings were mostly 1.6 to 3 times too large."}, "notes": ["The gradients are for atoms at rest. Vzz is the tensor's principal value of largest size. A coupling is the size of eQVzz/h, for the isotope's tabulated quadrupole moment Q (Stone, IAEA, INDC(NDS)-0833, 2021). A site's number counts its element's sites in the structure's order.", "Spin–orbit coupling is left out, which can move the gradients at and beside Hf and In. In our tests it moved some heavy elements' by next to nothing, and Bi's in Bi₂Se₃ by over half.", "The gradients are those of the magnetic state, whose order, uneven filling of the orbitals or slight distortion can give a site a gradient or an asymmetry that the structure's symmetry forbids. Where it makes a site's atoms differ, the largest is given. An NQR line leaves out the hyperfine field of that order, which would split it.", "The remaining notes are on the crystal's structure and ground state.", "r²SCAN puts the magnetic metals Cr, Fe and Co too low in energy beside many of their compounds, so one that has been made can seem unstable, most of all where that element is among its competing phases.", "r²SCAN can give a metal moments that are too large, or that the real one lacks, and can choose the wrong order."], "caution": "Some of these results are doubtful; see the notes after them.", "values": {"sites": {"Hf": {"Vzz_1e21_V_per_m2": -4.36, "asymmetry": 0.0, "isotope": "177Hf", "quadrupole_coupling_size_MHz": 355, "highest_NQR_line_MHz": 76.1}, "Cr": {"Vzz_1e21_V_per_m2": null}, "In1": {"Vzz_1e21_V_per_m2": 10.7, "asymmetry": 0.0, "Vzz_axis": "along c", "isotope": "115In", "quadrupole_coupling_size_MHz": 200, "highest_NQR_line_MHz": 33.3}, "In2": {"Vzz_1e21_V_per_m2": 15.7, "asymmetry": 0.44, "Vzz_axis": "at right angles to c", "isotope": "115In", "quadrupole_coupling_size_MHz": 293, "highest_NQR_line_MHz": 48.1}}}, "structure": {"cell": {"a": 4.514, "c": 7.661}, "sites": [["Hf", "1a", 0, 0, 0], ["Cr", "1b", 0, 0, 0.5], ["In", "1c", 0.5, 0.5, 0], ["In", "4i", 0, 0.5, 0.2881]], "relaxed_in": "r²SCAN", "starting_structure": "a guess, made by putting other elements into a known structure and scaling its cell"}, "ground_state": {"method": "r²SCAN", "program": "dft", "energy_above_hull_meV_per_atom": 85, "magnetic_order": "antiferromagnetic", "kind_of_order_is_decided_in_this_method": false}, "notes_on_the_results": {"notes": ["In 10²¹ V/m², Vzz comes out as +0.21 (asymmetry 0.00) at Cr. That isn't given as a value, since it changes much with the k-points.", "By Löwdin's projections, In1's p orbital along the axis of Vzz holds 0.60 electrons, and the two across it 0.76 each on average; In2's p orbital along the axis of Vzz holds 0.55 electrons, and the two across it 0.77 each on average. These counts move charge from anions to cations, so they compare only between sites with like neighbours, and to about 0.03 electron. In our tests such counts followed large changes of a gradient, but not always those of about 10%.", "At Hf, a coarser mesh of k-points may change the gradient by up to a quarter, or by 0.04 × 10²¹ V/m² where it is small.", "The remaining notes are on the crystal's structure and ground state.", "The magnetic order is undecided, since the lowest states are too close to rank with confidence.", "Against the structure on which the magnetic orders were first compared, the lowest one's relaxation strains the crystal by up to 3.7%."]}, "run_times": {"this_property": ["r²SCAN single point with electric field gradients, 2 runs (14 atoms, spin-polarised): 32 s (588 k-points) and 32 s (288 k-points) on 16 vCPUs (AMD EPYC).", "r²SCAN single point (14 atoms, 288 k-points, spin-polarised): 32 s on 16 vCPUs (AMD EPYC).", "Together these used 26 vCPU-minutes."]}}